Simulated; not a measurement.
{"formula": "Sr(SH)I", "space_group": "P6_3mc", "property": "band gap", "method": {"name": "HSE06, without phonons or spin–orbit coupling, but for the values that name the coupling", "program": "dft", "known_error": "In our tests on crystals other than halides to which it gave 4 to 6 eV, HSE06 missed 14 measured band gaps by 0.4 eV on average, nearly always too narrow, and 28 edges of absorption by as much, either way."}, "notes": ["The change that spin–orbit coupling makes to the gap is from HSE06 made self-consistent with it."], "values": {"band_gap_eV": 4.9, "gap_type": "direct", "valence_top_at": "M", "conduction_bottom_at": "M", "least_direct_gap_eV": 4.9, "band_gap_with_spin_orbit_eV": 4.66, "gap_type_with_spin_orbit": "indirect", "least_direct_gap_with_spin_orbit_eV": 4.78}, "structure": {"cell": {"a": 4.896, "c": 11.292}, "sites": [["Sr", "2b", "1/3", "2/3", 0], ["H", "2a", 0, 0, 0.1916], ["S", "2a", 0, 0, 0.0728], ["I", "2b", "1/3", "2/3", 0.3225]], "relaxed_in": "r²SCAN+rVV10", "starting_structure": "a calculated one, made by putting other elements into a structure from the Materials Project or the Crystallography Open Database and relaxing it with the learned potential PET-OMat"}, "ground_state": {"method": "r²SCAN+rVV10", "program": "dft", "energy_above_hull_meV_per_atom": 0, "band_gap_eV": 4.22, "band_gap_with_spin_orbit_eV": 4.02, "magnetic_order": "none"}, "run_times": {"this_property": ["HSE06 single point with band energies (8 atoms, 32 k-points, bands at 2 k-points): 11 s on 16 vCPUs (AMD EPYC).", "HSE06 single point (8 atoms, 32 k-points): 10 s on 16 vCPUs (AMD EPYC).", "HSE06+SOC single point (8 atoms, 32 k-points): 60 s on 16 vCPUs (AMD EPYC).", "Together these used 22 vCPU-minutes."]}}